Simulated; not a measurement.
{"formula": "Ca2Au7Al12", "space_group": "P-3", "property": "orbital make-up of the electronic states", "method": {"name": "r²SCAN, with Löwdin's projections of the states", "program": "our DFT code", "known_error": "In our tests on 61 crystals, our DFT code and VASP agreed within 0.05 eV on a centre and 1 point on a share nine times in ten, but another choice of orbitals often changes a share by 10 to 60% of itself, and typically moves a centre by 0.1 eV, or by 0.3 for an early metal's d and 0.7 for a metal's p."}, "notes": ["Our DFT code projects the states on free atoms' orbitals, made orthogonal by Löwdin's method, and our own script averages over energy, so counts and shares are approximate.", "A shell's centre is the mean energy of the middle 80% of its filled states, over all its element's atoms, and its marks are the means around their 10% and 90% points. Its count includes its share of the bonds, so a formally empty shell has one too.", "Energies are from the Fermi level, and states are counted down to −12 eV, or −17 for Al 3p. A shell may have gaps between its marks, so its centre is a mean and needn't be a level. Weight in a distant band can pull a mark far out, and the centre too.", "Densities of states are of both spins, and are converged to about 5%, except beside narrow peaks and in dips. Those at the Fermi level are averaged over about 0.1 eV, so beside a steep edge they take in its tail.", "The rest of the states lies in shells that aren't named, such as most elements' outer s, or in no orbital, as between the atoms. Most metals' empty p shells aren't projected on, so their neighbours' counts and shares take in part of that weight.", "The empty d shell of Ca is projected on for the shares, and not for the counts.", "The d shell of Ca is wide enough to take in part of the neighbours' states, so its weight at the Fermi level can be too high.", "These states are calculated without spin–orbit coupling, which would split Au 5d."], "structure": {"cell": {"a": 10.457, "c": 4.081}, "sites": [["Ca", "2d", "1/3", "2/3", 0.2391], ["Au", "1a", 0, 0, 0], ["Au", "6g", 0.1226, 0.4116, 0.7374], ["Al", "6g", 0.0501, 0.616, 0.7506], ["Al", "6g", 0.1147, 0.8468, 0.2347]], "relaxed_in": "r²SCAN", "starting_structure": "a calculated one from the Alexandria database"}, "values": {"filled_shells": {"Au 5d": {"electrons_per_atom": 9.6, "centre_eV": -6.0, "lower_mark_eV": -7.0, "upper_mark_eV": -4.6}, "Al 3p": {"electrons_per_atom": 2.3, "centre_eV": -3.87, "lower_mark_eV": -8.2, "upper_mark_eV": -0.6}}, "states_at_the_fermi_level_per_eV_per_atom": 0.34, "mean_states_per_eV_per_atom_in_ranges_from_the_fermi_level": {"−1.5 to 0 eV": 0.35, "−0.3 to 0 eV": 0.32, "0 to 0.3 eV": 0.31, "0 to 1.5 eV": 0.26}, "shares_at_the_fermi_level_percent": {"Al 3p": 58, "Ca 3d": 8, "Au 5d": 7, "the rest": 26}, "states_at_the_fermi_level_per_eV_per_atom_of_its_element": {"Ca 3d": 0.3, "Au 5d": 0.072, "Al 3p": 0.34}}, "ground_state": {"method": "r²SCAN", "program": "our DFT code", "energy_above_hull_meV_per_atom": 50, "magnetic_order": "none"}, "notes_on_the_results": {"notes": ["Within 1.5 eV of the Fermi level the density of states, per eV and atom and averaged over about 0.1 eV, is highest (0.41) at −0.60 eV. Within 1.5 eV of the Fermi level it is lowest (0.18) at +1.05 eV."]}, "run_times": {"this_property": ["Our DFT code, r²SCAN single point with density of states, 2 runs (21 atoms, 144 k-points, 1,024-point k-mesh for the density of states): 49 to 57 s each on 16 vCPUs (AMD EPYC).", "Of these, the runs added for the analysis of the shells (methods run: r²SCAN) used 13 vCPU-minutes.", "Of these, the runs added for the analysis of the Fermi level (methods run: r²SCAN) used 15 vCPU-minutes.", "A calculation may also rest on runs that weren't added for it."]}}